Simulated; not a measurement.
{"material": "amorphous SiO₂/largely crystalline HfO₂ with an oxide layer of 50% Na and 50% Zr", "family": "dipole layers between amorphous silica and largely crystalline hafnia", "design": {"dopant": "Zr", "codopant": "Na", "share": 50}, "added_cations_1e14_per_cm2": {"Na": 3.63, "Zr": 3.63}, "method": "Learned potentials made this structure. NEP89 quenched the two films, and PET-MAD relaxed them, and then, with every mass set to 25 u, melted the middle of the stack at 5000 K, held it at 3200 K for 4.5 ps, cooled it to 1400 K in 9 ps and then to 100 K, and relaxed it. r²SCAN at 500 eV (PAW, Γ point, dipole correction) then relaxed it for up to 12 steps, towards 0.12 eV/Å. Atoms tagged 0 stayed where the potentials put them, and those tagged 2 moved as one body. The undoped stacks' and crystalline oxides' values were calculated beforehand in the DFT code, with the same PAW files. A threshold shift is the vacuum step of a blank, which is the same stack with a layer of HfO₂, less this stack's.", "check_against_measurements": "This method missed its check: for six elements, differences between mean shifts were 0.32 V off, where 0.25 was allowed and predicting no change gives 0.44. That supports a large change's direction, and not its size. The other quantities are unchecked. No measured shift was compared for Na. No measured shift was compared for Zr.", "limits": "There is no silicon channel, gate metal or fixed charge, and the layer was put at the interface by hand. The potentials have no explicit long-range electrostatics. PET-MAD's energies favour large dipoles more than r²SCAN's do, so it probably exaggerates differences between layers. The slab's free faces can set its gap. The melt's height is fixed by an assumed volume for each oxide, which the added thickness mostly repeats.", "note": "This is one small glass. Its step scatters from glass to glass by 0.6 to 1.2 V, depending on the layer, so only the mean of many is a prediction. A state's shares are as the DFT code divides it among the atoms, and another division would give other shares.", "zero_of_the_shifts": "The blank only adds HfO₂ to HfO₂, which should shift nothing, yet its vacuum step lies 0.26 ± 0.05 V from that of the stack with no layer, for an unknown cause. So the zero of these shifts is unsure by about that much, and those from the blank were mostly more negative than the measured ones.", "threshold_shift_of_all_cells_V": {"mean": -0.966, "standard_error": 0.083, "cells": 127, "mean_from_the_stack_with_no_layer": -0.701}, "r2SCAN": {"vacuum_step_hafnia_less_silica_eV": 1.705, "slab_gap_eV": 2.595, "highest_filled_state_shares": {"Si": 0.0, "O": 0.95, "Hf": 0.04, "Na": 0.01, "Zr": 0.01}, "lowest_empty_state_shares": {"Si": 0.25, "O": 0.71, "Hf": 0.0, "Na": 0.05, "Zr": 0.0}, "threshold_shift_V": -3.185, "largest_force_left_eV_per_angstrom": 0.107, "dopants": {"Na": {"effective_coordination_number": 4.92, "oxygen_bond_angstrom": 2.399, "share_of_its_oxygens_on_Si": 0.32, "share_of_its_oxygens_on_Hf": 0.63}, "Zr": {"effective_coordination_number": 5.01, "oxygen_bond_angstrom": 2.059, "share_of_its_oxygens_on_Si": 0.22, "share_of_its_oxygens_on_Hf": 0.72}}, "Si_O_Si_bridges": 46, "oxygens_on_one_Si": 4, "O_O_bonds": 0}, "structure_from_the_learned_potentials": {"cell_angstrom": [10.5, 10.5, 29.0], "elements": "Si O Si O O O O O O Si O O Si O O O Si O O O Si O O O Si O O O O O Si O Si Si Si Si Si Si O O O O O Si Si O O O Si O O Si O Si Si O O Si O Si O O O O Si O O O O O Si O O Hf O O O O O O O O Hf Hf O Hf O O Hf O O O O O O O O O Hf Hf Hf Hf Hf Hf Hf O Hf O O O O O Hf Hf Hf Hf O O O Hf O O O Hf O O O Hf O O O O O Hf Hf O O O O Hf O Hf O O Na O O Na Zr O O O O Na Zr O Na O O Zr Zr O", "tags": "001010011000010001111111000001010000111000110110110101100110010001101110211221221112112121212112221212111221111211212211222211222212122112121221111111111111111111", "positions_angstrom": [[4.132, 8.754, 6.049], [2.688, 8.373, 5.347], [8.829, 9.803, 12.95], [7.721, 10.191, 6.41], [8.308, 8.406, 12.342], [3.812, 10.216, 6.657], [1.936, 1.716, 6.167], [3.767, 3.17, 10.088], [4.205, 8.963, 12.348], [5.612, 3.394, 6.761], [0.353, 2.418, 8.257], [10.269, 0.332, 6.763], [8.254, 7.881, 8.584], [9.184, 2.792, 10.432], [8.756, 3.938, 8.019], [3.432, 5.638, 8.467], [9.342, 2.672, 8.851], [1.643, 2.172, 10.796], [0.118, 5.006, 19.511], [6.09, 2.329, 10.737], [3.637, 7.553, 11.789], [5.71, 4.958, 10.436], [7.717, 2.359, 12.694], [1.28, 6.258, 9.896], [0.407, 1.832, 6.719], [3.043, 1.366, 8.437], [9.001, 9.326, 8.567], [4.945, 4.82, 6.338], [0.233, 7.231, 5.669], [10.17, 9.641, 13.864], [9.237, 6.753, 6.107], [3.485, 7.655, 10.149], [8.638, 3.799, 6.393], [2.546, 6.866, 9.092], [3.883, 5.871, 6.912], [1.753, 7.31, 6.194], [0.987, 6.126, 11.515], [6.125, 2.371, 12.377], [3.621, 0.521, 10.933], [9.83, 2.774, 5.892], [2.514, 5.866, 6.017], [5.71, 3.415, 8.365], [10.363, 2.369, 12.64], [1.29, 2.996, 12.218], [7.04, 8.724, 6.191], [5.64, 3.898, 12.81], [2.262, 2.981, 13.469], [8.46, 1.379, 8.373], [5.347, 3.49, 9.896], [9.038, 0.334, 11.671], [4.424, 7.41, 6.937], [8.415, 7.011, 11.6], [5.634, 8.903, 5.387], [5.858, 5.327, 12.016], [9.041, 1.942, 11.845], [9.16, 6.843, 7.73], [8.917, 5.226, 5.679], [3.023, 1.709, 10.049], [8.04, 7.249, 10.036], [3.354, 1.25, 6.868], [6.888, 8.104, 7.713], [9.952, 6.498, 11.786], [7.098, 3.296, 6.096], [4.581, 2.198, 6.357], [8.854, 0.055, 7.523], [2.743, 0.153, 13.568], [5.17, 1.144, 12.918], [1.863, 7.658, 7.814], [7.338, 5.961, 12.231], [4.677, 6.409, 12.324], [3.928, 0.093, 12.496], [8.114, 7.74, 5.444], [9.189, 1.535, 23.599], [4.226, 10.303, 19.57], [8.182, 5.035, 20.066], [6.38, 1.532, 23.649], [9.19, 5.037, 23.596], [8.072, 8.55, 19.974], [1.45, 3.283, 21.837], [3.945, 8.533, 23.6], [5.614, 10.293, 17.904], [10.287, 3.941, 14.838], [1.591, 8.658, 18.184], [10.484, 10.282, 23.225], [1.725, 8.852, 16.028], [4.274, 3.303, 19.464], [3.94, 1.54, 23.594], [2.783, 5.09, 19.948], [7.817, 1.534, 22.126], [2.247, 5.049, 16.108], [3.981, 6.782, 21.64], [10.018, 1.189, 15.543], [9.195, 8.535, 23.599], [1.177, 4.544, 11.707], [2.699, 3.274, 18.114], [3.937, 5.037, 23.6], [6.379, 5.033, 23.65], [3.974, 3.29, 21.64], [8.993, 3.097, 16.148], [5.234, 6.784, 23.225], [6.678, 8.544, 18.357], [2.568, 5.035, 22.124], [9.411, 3.35, 19.581], [9.39, 6.715, 19.562], [4.243, 6.778, 19.471], [6.7, 3.284, 21.836], [10.486, 6.784, 23.221], [2.1, 1.484, 16.084], [5.358, 7.196, 17.727], [7.434, 1.624, 16.151], [8.073, 1.472, 19.981], [9.226, 3.282, 21.642], [9.017, 6.66, 16.359], [1.605, 1.499, 18.254], [7.816, 5.034, 22.125], [6.767, 1.548, 18.31], [9.229, 10.282, 21.641], [1.13, 5.034, 23.647], [8.258, 8.372, 15.863], [9.476, 10.281, 19.491], [1.129, 1.533, 23.653], [6.386, 8.535, 23.651], [6.703, 10.283, 21.833], [5.229, 3.284, 23.223], [8.147, 4.948, 15.979], [5.369, 1.516, 19.861], [6.705, 6.785, 21.839], [5.237, 10.282, 23.224], [1.453, 10.284, 21.837], [3.979, 10.28, 21.642], [0.115, 6.721, 17.565], [9.229, 6.785, 21.639], [8.131, 10.24, 17.93], [2.572, 8.535, 22.126], [2.566, 1.534, 22.126], [2.804, 1.486, 19.969], [2.701, 6.876, 18.069], [1.456, 6.786, 21.831], [8.032, 6.859, 18.048], [10.48, 3.282, 23.226], [0.083, 8.458, 19.586], [7.821, 8.534, 22.127], [1.136, 8.532, 23.648], [2.808, 8.606, 19.951], [6.613, 4.964, 17.801], [7.684, 10.369, 13.921], [2.118, 7.056, 12.259], [4.422, 1.245, 16.262], [1.672, 5.091, 18.16], [2.874, 10.323, 18.048], [0.086, 1.633, 19.627], [5.381, 8.556, 19.881], [5.38, 2.88, 17.76], [3.488, 6.995, 15.976], [1.269, 10.411, 14.99], [0.324, 10.325, 17.888], [1.691, 4.075, 9.256], [8.178, 3.145, 18.044], [5.249, 5.047, 19.534], [1.546, 3.402, 15.397], [8.483, 10.429, 15.761], [0.245, 3.247, 17.375]]}, "structure_after_r2SCAN": {"cell_angstrom": [10.5, 10.5, 29.0], "elements": "Si O Si O O O O O O Si O O Si O O O Si O O O Si O O O Si O O O O O Si O Si Si Si Si Si Si O O O O O Si Si O O O Si O O Si O Si Si O O Si O Si O O O O Si O O O O O Si O O Hf O O O O O O O O Hf Hf O Hf O O Hf O O O O O O O O O Hf Hf Hf Hf Hf Hf Hf O Hf O O O O O Hf Hf Hf Hf O O O Hf O O O Hf O O O Hf O O O O O Hf Hf O O O O Hf O Hf O O Na O O Na Zr O O O O Na Zr O Na O O Zr Zr O", "tags": "001010011000010001111111000001010000111000110110110101100110010001101110211221221112112121212112221212111221111211212211222211222212122112121221111111111111111111", "positions_angstrom": [[4.132, 8.754, 6.049], [2.688, 8.373, 5.347], [8.994, 9.872, 12.934], [7.721, 10.191, 6.41], [8.447, 8.457, 12.352], [3.812, 10.216, 6.657], [1.936, 1.716, 6.167], [3.807, 3.186, 10.084], [4.262, 8.975, 12.3], [5.612, 3.394, 6.761], [0.353, 2.418, 8.257], [10.269, 0.332, 6.763], [8.254, 7.881, 8.584], [9.241, 2.833, 10.421], [8.756, 3.938, 8.019], [3.432, 5.638, 8.467], [9.342, 2.672, 8.851], [1.699, 2.155, 10.797], [0.382, 5.214, 19.415], [6.167, 2.367, 10.71], [3.661, 7.572, 11.768], [5.757, 4.993, 10.408], [7.805, 2.431, 12.656], [1.277, 6.27, 9.881], [0.407, 1.832, 6.719], [3.043, 1.366, 8.437], [9.001, 9.326, 8.567], [4.945, 4.82, 6.338], [0.233, 7.231, 5.669], [10.386, 9.778, 13.749], [9.237, 6.753, 6.107], [3.499, 7.667, 10.12], [8.638, 3.799, 6.393], [2.546, 6.866, 9.092], [3.883, 5.871, 6.912], [1.753, 7.31, 6.194], [1.01, 6.119, 11.511], [6.217, 2.399, 12.353], [3.746, 0.529, 10.869], [9.83, 2.774, 5.892], [2.514, 5.866, 6.017], [5.71, 3.415, 8.365], [10.445, 2.394, 12.632], [1.375, 3.013, 12.227], [7.04, 8.724, 6.191], [5.703, 3.925, 12.772], [2.424, 3.036, 13.398], [8.46, 1.379, 8.373], [5.385, 3.516, 9.904], [9.122, 0.376, 11.604], [4.424, 7.41, 6.937], [8.463, 7.061, 11.618], [5.634, 8.903, 5.387], [5.897, 5.362, 11.994], [9.128, 1.971, 11.837], [9.16, 6.843, 7.73], [8.917, 5.226, 5.679], [3.074, 1.719, 10.053], [8.066, 7.286, 10.048], [3.354, 1.25, 6.868], [6.888, 8.104, 7.713], [9.971, 6.469, 11.772], [7.098, 3.296, 6.096], [4.581, 2.198, 6.357], [8.854, 0.055, 7.523], [2.838, 0.242, 13.473], [5.29, 1.146, 12.86], [1.863, 7.658, 7.814], [7.353, 6.035, 12.224], [4.696, 6.42, 12.281], [4.03, 0.119, 12.445], [8.114, 7.74, 5.444], [9.452, 1.776, 23.545], [4.488, 10.546, 19.527], [8.448, 5.278, 19.993], [6.643, 1.774, 23.595], [9.453, 5.278, 23.542], [8.344, 8.793, 19.921], [1.713, 3.525, 21.783], [4.208, 8.775, 23.546], [5.882, 10.533, 17.861], [10.549, 4.085, 14.693], [1.867, 8.885, 18.142], [10.747, 10.523, 23.172], [1.971, 9.033, 15.982], [4.52, 3.55, 19.414], [4.203, 1.781, 23.541], [3.04, 5.313, 19.872], [8.08, 1.776, 22.072], [2.501, 5.286, 16.012], [4.244, 7.024, 21.586], [10.212, 1.342, 15.485], [9.458, 8.777, 23.545], [1.226, 4.537, 11.64], [2.966, 3.497, 18.014], [4.2, 5.279, 23.546], [6.642, 5.274, 23.596], [4.238, 3.532, 21.586], [9.244, 3.32, 16.064], [5.497, 7.025, 23.172], [6.932, 8.781, 18.342], [2.831, 5.276, 22.07], [9.657, 3.587, 19.548], [9.662, 6.941, 19.517], [4.504, 7.005, 19.431], [6.963, 3.526, 21.782], [10.75, 7.025, 23.167], [2.335, 1.659, 15.995], [5.627, 7.434, 17.681], [7.646, 1.87, 16.074], [8.338, 1.711, 19.922], [9.489, 3.524, 21.588], [9.293, 6.898, 16.323], [1.872, 1.725, 18.192], [8.08, 5.276, 22.071], [7.022, 1.8, 18.275], [9.492, 10.524, 21.588], [1.393, 5.276, 23.593], [8.558, 8.587, 15.759], [9.742, 10.513, 19.438], [1.392, 1.774, 23.599], [6.649, 8.777, 23.597], [6.966, 10.524, 21.78], [5.492, 3.526, 23.17], [8.443, 5.184, 15.898], [5.634, 1.762, 19.812], [6.968, 7.027, 21.785], [5.5, 10.524, 23.17], [1.716, 10.526, 21.783], [4.242, 10.522, 21.589], [0.393, 6.935, 17.505], [9.492, 7.027, 21.585], [8.394, 10.463, 17.873], [2.835, 8.777, 22.072], [2.829, 1.776, 22.072], [3.065, 1.728, 19.902], [2.972, 7.107, 18.015], [1.719, 7.027, 21.778], [8.309, 7.119, 17.991], [10.743, 3.524, 23.172], [0.348, 8.689, 19.518], [8.084, 8.776, 22.073], [1.399, 8.774, 23.595], [3.073, 8.852, 19.888], [6.89, 5.206, 17.776], [7.86, 10.488, 13.88], [2.146, 7.062, 12.223], [4.653, 1.428, 16.304], [1.942, 5.329, 18.08], [3.152, 10.56, 17.979], [0.346, 1.881, 19.536], [5.643, 8.792, 19.847], [5.648, 3.134, 17.72], [3.833, 7.208, 15.978], [1.442, 10.582, 14.983], [0.595, 10.551, 17.824], [1.695, 4.06, 9.336], [8.467, 3.365, 17.967], [5.508, 5.286, 19.499], [1.793, 3.609, 15.366], [8.655, 10.65, 15.737], [0.536, 3.465, 17.212]]}, "run_times": ["melt and quench of 2 cells with the learned potential PET-MAD, 64 runs (162 atoms): 2,088 to 6,656 s each on 4 vCPUs (AMD EPYC, Intel Xeon).", "r²SCAN relaxation, 127 runs (162 atoms): 109 to 982 s each on 16 vCPUs (AMD EPYC, Intel Xeon).", "HSE06 single point, 4 runs (162 atoms): 477 to 1,001 s each on 16 vCPUs (AMD EPYC, Intel Xeon)."]}